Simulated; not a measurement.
{"formula": "NaIO2F2", "space_group": "Cmcm", "property": "relaxed structure and formation energy", "method": {"name": "r²SCAN", "program": "our DFT code", "known_error": "On oxides and halides in our tests, it missed measured formation enthalpies by 0.07 eV per atom and volumes by 1% on average. Its competing phases and elements may have used one too. Put on one zero, their energies agreed within 0.13 meV per atom in nine of ten, but about one magnetic run in fifty ended in another state."}, "notes": ["A learned potential took the relaxation's first steps, and DFT finished it. No distortion of lower symmetry was looked for, except any that an order of spins or orbitals brings, so the crystal may be unstable against one.", "The values with spin–orbit coupling rest on a further run, with no atom moved. All the others leave it out. In our tests on six compounds, our DFT code and VASP differed by 0.01 eV per atom on average in the coupling's effect on the formation energy.", "The hull is built from a list of measured and predicted phases of these elements, in the same method. Most of those were relaxed by a learned potential and then loosely by DFT, which in a few left the potential's cell as it was.", "The formation energy is relative to bcc Na, solid I₂, O₂ molecules and F₂ molecules.", "Our list of phases has no other structure of this formula, so none was compared.", "The gap of a halide in r²SCAN is typically 25 to 35% too narrow, by our tests."], "structure": {"cell": {"a": 6.965, "b": 7.29, "c": 7.343}, "sites": [["Na", "4a", 0, 0, 0], ["I", "4c", 0, 0.464, 0.25], ["O", "8f", 0, 0.3112, 0.0606], ["F", "8g", 0.2073, 0.9642, 0.25]], "relaxed_in": "r²SCAN", "before_relaxation": {"source": "a measured one from the Crystallography Open Database", "space_group": "Cmcm", "cell": {"a": 6.929, "b": 7.273, "c": 7.35}, "sites": [["Na", "4a", 0, 0, 0], ["I", "4c", 0, 0.4617, 0.25], ["O", "8f", 0, 0.3119, 0.0612], ["F", "8g", 0.2108, 0.9628, 0.25]]}}, "values": {"formation_energy_eV_per_atom": -1.506, "energy_above_hull_meV_per_atom": 0, "cohesive_energy_eV_per_atom": 3.13, "band_gap_eV": 4.98, "gap_is_direct": false, "least_direct_gap_eV": 5.09, "density_g_per_cm3": 3.92, "volume_Å3_per_atom": 15.54, "magnetic_order": "none", "formation_energy_with_spin_orbit_eV_per_atom": -1.495, "band_gap_with_spin_orbit_eV": 4.9, "least_direct_gap_with_spin_orbit_eV": 5.0, "dimensions_of_bonding": 3, "is_polar": false, "nearest_neighbours_Å": {"I–O": 1.78, "I–F": 2.04, "Na–O": 2.31}, "neighbours": {"Na": "2 O at 2.31 Å and 4 F at 2.35 Å [NaO₂F₄ octahedron, angles 76 to 104°]", "I": "2 O at 1.78 Å (103° apart) and 2 F at 2.04 Å", "O": "1 I at 1.78 Å and 1 Na at 2.31 Å", "F": "1 I at 2.04 Å and 2 Na at 2.35 Å"}, "shortest_distances_of_other_pairs_Å": {"Na–Na": 3.67}, "lowest_mixture_of_other_formulas": [{"formula": "IO2F", "space_group": "P2_12_12_1", "share_of_atoms": 0.667, "formation_energy_eV_per_atom": -0.681, "structure_is_from": "the Materials Project"}, {"formula": "NaF", "space_group": "Fm-3m", "share_of_atoms": 0.333, "formation_energy_eV_per_atom": -2.951, "structure_is_from": "the Materials Project"}], "energy_above_that_mixture_meV_per_atom": -68}, "measured": ["Measured at 293 K: a = 6.929 Å, b = 7.273 Å and c = 7.350 Å (Acta Crystallographica C, 2008; COD 2016692). The relaxed volume is 0.7% larger. In the measured cell, the relaxed fractional coordinates put every atom within 0.03 Å of its measured place.", "Measured: formation enthalpy -848.7 kJ/mol (298 K, solution calorimetry).", "Measured: formation enthalpy -848.7 kJ/mol, or -1.466 eV/atom (298 K, solution calorimetry).", "Measured: volume 15.43 Å³/atom (293 K, diffraction)."], "notes_on_the_results": {"notes": ["Through its 2 O and 4 F, Na shares edges with 2 Na, and corners with 6 I. Through its 2 O and 2 F, I shares corners with 6 Na.", "The relaxed crystal is itself among the listed phases, one from the Materials Project, and the Materials Project or the COD lists a sample in its space group.", "No moments survive from a start with parallel spins.", "The band gap is indirect, from a point near k = (0.55, 0.41, 0.37) to a point near k = (0.52, 0.23, 0). The least direct gap lies at a point near k = (0.5, 0.5, 0.25). Here k is in the reciprocal axes of the conventional cell."]}, "run_times": {"relaxation_and_ground_state": ["Our DFT code, r²SCAN single point, 3 runs (12 atoms): from 6 s (32 k-points) to 16 s (216 k-points) on 4 vCPUs (AMD EPYC), summing to 37 s.", "Our DFT code, r²SCAN relaxation (12 atoms, 72 k-points, 7 steps): 19 s on 4 vCPUs (AMD EPYC).", "Our DFT code, r²SCAN single point with band energies, 3 runs (12 atoms, 75 k-points): from 11 s (bands at 15 k-points) to 15 s (bands at 57 k-points) on 4 vCPUs (AMD EPYC), summing to 40 s.", "Our DFT code, r²SCAN+SOC single point with band energies (12 atoms, 32 k-points, bands at 14 k-points): 7 s on 16 vCPUs (AMD EPYC).", "Together these used 8.3 vCPU-minutes."]}}